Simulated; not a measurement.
{"formula": "AgNO3", "space_group": "R3c", "property": "point defect", "of": {"defect": "Sr on Ag's site"}, "method": {"name": "r²SCAN supercell at one k-point, searched from several starting structures in PBEsol, corrected for its size, and set against HSE06's band edges", "program": "VASP 6.6.1, with our DFT code for the band edges and the permittivity, and pydefect 0.10.1 for the correction"}, "notes": ["Charges from +1 to −1 were calculated, in a supercell of 60 atoms whose images lie 9.6 Å apart. There, at one mean-value k-point, away from Γ, VASP relaxed eleven defect structures with PBEsol, and then, with r²SCAN, the best at each charge that the defect held. A relaxation stops, often at its first step in the second functional, once it is predicted to gain under 4 meV more in the first or 8 meV in the second, and that gain is counted. One that runs out of steps may have up to 50 meV left. The size correction (after Kumagai and Oba) uses a static permittivity of 7.4 to 7.5 by axis.", "The remaining notes are on the crystal's structure and ground state.", "r²SCAN puts Cu's and Ag's filled d levels too high, so such a compound's gap is typically 0.8 to 1.5 eV too narrow, and can close."], "caution": "Some of these results are doubtful; see the notes after them.", "values": {"host_band_gap_eV": 3.58, "stable_charges": null, "transition_levels": [{"charges": "+1/0", "above_valence_band_eV": null, "below_conduction_band_eV": null}, {"charges": "0/-1", "above_valence_band_eV": null, "below_conduction_band_eV": null}], "formation_energy_with_fermi_level_at_valence_band_top_eV": {"+1": -0.38, "0": null, "-1": 5.58}, "formation_energy_with_fermi_level_in_mid_gap_eV": null, "growth_for_these_energies": {"chemical_potentials_from_elements_at_0_K_eV": {"Sr": -8.06, "Ag": -0.24}, "in_equilibrium_with": ["N₂ gas at 1000 K and 1 bar", "solid AgO from the Materials Project", "solid Sr(NO₃)₂ from the Materials Project"]}, "unpaired_electrons": {"+1": 0, "0": 1, "-1": 0}}, "structure": {"cell": {"a": 5.155, "c": 16.388}, "sites": [["Ag", "6a", 0, 0, 0], ["N", "6a", 0, 0, 0.2246], ["O", "18b", 0.1263, 0.3981, 0.3907]], "relaxed_in": "r²SCAN", "starting_structure": "a calculated one from the Materials Project"}, "ground_state": {"method": "r²SCAN", "program": "our DFT code", "energy_above_hull_meV_per_atom": 0, "magnetic_order": "none"}, "notes_on_the_results": {"notes": ["Aligned by the mean electrostatic potential, HSE06's valence-band top lies 0.92 eV below r²SCAN's, and its conduction-band bottom 0.50 eV above r²SCAN's, whose gap is 2.16 eV with the supercell's settings. Unless it is said below, a deep level stays put while those edges move, so its depth changes by that edge's shift.", "The charges' crossing (+1/−1) lies 2.98 eV above the valence-band top.", "At a charge of +1, it has 9 O at 2.55 to 2.92 Å and 1 N at 3.11 Å, where Ag had 7 O at 2.41 to 3.11 Å and 1 N at 3.12 Å. At a charge of −1, it has 10 O at 2.53 to 3.04 Å and 1 N at 3.06 Å, where Ag had 7 O at 2.41 to 3.11 Å (of which 1 O is now 3.09 Å away), and lies 0.9 Å off the site. At a charge of 0 the defect has the localised electron. 32% of its orbital is on one N, with 49% in all on three O nearby. The N's 3 bonds to O, of 1.26 Å, lengthen by 0.06 Å. The N moves 0.25 Å out of the plane of those three.", "By these energies the crystal can't form from N₂ and O₂ at 1000 K and 1 bar (−1.03 eV for N and −1.10 eV for O), so the growth that needs the least of those gases is taken, whether or not it is the best.", "The following capture's numbers are only for information, and aren't settled, since the energy of one of its two charges isn't. At a charge of 0 the defect can capture a hole from the valence-band top, which frees 2.49 eV. The atoms then move, by 5.3 amu^½ Å in mass-weighted distance, and give 1.22 eV to phonons, so the emission peaks at 1.27 eV. Of that relaxation, 0.30 eV is the correction for the cell's size, mostly for the ions' polarisation beyond it. The motion and its forces are only those within the cell. By the forces that set off that motion, the phonons' mean energy is 77 meV, and so the Huang–Rhys factor is 16. That makes the band 0.72 eV wide at half its height in the cold, and 0.76 eV at 300 K. The two states' parabolas cross 0.33 eV up, which is the classical barrier to capture without light. Any error in HSE06's gap passes into these energies.", "At a charge of −1 the extra electrons spread widely from each of the search's usual starting structures that settled in PBEsol, whose conduction band lies too low. So four distorted starting structures were relaxed again at a k-point where that band lies 0.15 eV higher. The lowest structure that kept those electrons localised was relaxed in r²SCAN at the usual k-point, and kept them there too.", "At a charge of 0 the electron is loosely trapped. In our tests such ones came out up to 1.1 eV deeper than in HSE06, so that charge's energy and levels aren't settled. That charge may be the lowest in mid-gap, so the energy there isn't settled.", "These numbers aren't settled, and are only for information. The charges that came out stable are +1, 0 and −1. With the Fermi level at the valence-band top, the formation energy came out at 2.11 eV at a charge of 0. A localised carrier's energy is from an orbital of the distorted cell without it, and moves with its band edge from r²SCAN to HSE06. Counted from the valence-band top, the runs put the level (+1/0) at 2.49 eV and the level (0/−1) at 3.47 eV. In mid-gap the formation energy came out at 1.41 eV.", "With the Fermi level less than 0.38 eV above the valence-band top its energy is below zero, so it would form until it had pushed the Fermi level back.", "Only the nearest neighbours are listed, so longer bonds may be left out. HSE06 often makes so wide a gap too narrow, by a few tenths of an eV or, in the widest, by over 2 eV, so levels may lie further from one edge or both than is given, and one just inside the true gap may be missed. The edges' error also passes into the formation energies of charged states, and of those with a shallow or localised carrier.", "Another form of this crystal is 4 meV per atom lower, so this one may be unstable to a distortion that this supercell can't hold."], "on_the_method": {"known_error": "Twenty donors' levels were 0.15 eV from measured ones on average, but the seven deeper than 0.1 eV were 0.4 off and the worst 1.4; formation energies were 0.5 eV off for Schottky and Frenkel pairs, nearly all in halides, and a like calculation of neutral oxygen vacancies was 0.8 eV off."}}, "run_times": {"this_property": ["Our DFT code, r²SCAN single point (10 atoms, 108 k-points): 4 s on 4 vCPUs (AMD EPYC).", "Our DFT code, HSE06 single point with band energies (10 atoms, 108 k-points, bands at 1 k-point): 16 s on 16 vCPUs (AMD EPYC).", "Our DFT code, r²SCAN single point with band energies (10 atoms, 196 k-points, bands at 4 k-points): 11 s on 4 vCPUs (Intel Xeon).", "Our DFT code, r²SCAN DFPT Γ-point phonons, permittivity and Born charges with their ground state (10 atoms, 128 k-points, further k-points of its own for the field's response): 27 s on 4 vCPUs (AMD EPYC 9R45).", "pydefect, finite-size charge corrections, 18 runs: 1 to 4 s each on 4 vCPUs, summing to 45 s.", "Its runs, timed or not, include those on the perfect crystal, and any on an element, but not those behind its hull of competing phases."]}}